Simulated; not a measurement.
{"material": "amorphous Hf₀.₇Ta₀.₃O₂.₁₅ on GaN", "family": "amorphous insulators on GaN and silicon carbide", "design": {"channel": "GaN", "host": "Hf", "guest": "Ta", "share": 0.3, "nitrogen": 0}, "what": "one cell of amorphous Hf₀.₇Ta₀.₃O₂.₁₅", "formula": "Hf23Ta10O71", "method": "Quenched from the melt with the learned potential PET-MAD, which also gave the vibrations, and relaxed with its cell in r²SCAN (our DFT code). The gap with vibrations is from one snapshot, so its difference from the gap at rest is noisy. A gap is at Γ. It passes over one filled level for every 20 anions, and up to as many empty ones that are spread over fewer than ten atoms. The optical permittivity is from r²SCAN in VASP.", "check_against_measurements": {"summary": "Barriers for holes were compared with 18 photoemission values from three groups, mostly of simple oxides on GaN. A change of insulator within one group's values was 0.63 eV off, against 1.03 eV for predicting no change, but among the metal oxides alone it was hardly better than predicting no change. Barriers for electrons failed the same check (1.6 eV off, no better than no change), and oxynitrides, the interface's own dipole and the other properties are unchecked.", "properties": {"barrier for holes": {"bar": "missed, with an error in a change of 0.63 eV, where 0.5 was allowed and predicting no change gives 1.03", "least_change_taken_as_resolved": "0.65 eV"}}, "failed": {"barrier for electrons": "an error in a change of 1.63 eV, against a bar of 0.50 and 1.60 for predicting no change"}}, "known_limit": "Against 12 measured cases on GaN and SiC, ten of this method's conduction edges were within about 0.8 eV, as often high as low. MgO's was about 3 eV too low, and that of an oxide of Al and Ti 1.5 eV too high. So a change in the barrier for electrons between insulators was no better than predicting none.", "caveats": ["By our own rule, a cell is partly crystallised if its cations' strongest Bragg peak is over half a perfect crystal's. Glassy ones have 0.15 to 0.4 of it, and some lie between.", "The hybrid's gaps of these glasses can miss those of real films by about 2 eV either way. Silica's is 9.9 eV against a measured 8.9 (Afanas'ev and Stesmans, 2000), and MgO's barriers on GaN are 2.3 eV for holes and 0.1 for electrons, against a measured 1.2 and 2.8 (Supardan and colleagues, 2019)."], "quench_ps": 13.8, "partly_crystallised": false, "density_g_cm3": 8.583, "optical_permittivity_zz": 4.24, "gap_ev": {"r2scan": 4.232, "hse06": 5.229, "dielectric_dependent_pbe0": 5.868, "dielectric_dependent_pbe0_with_vibrations": 5.892}, "cations": {"Hf": {"anions_around": 6.174, "median_bond_angstrom": 2.094}, "Ta": {"anions_around": 5.8, "median_bond_angstrom": 1.974}}, "largest_force_left_ev_angstrom": 0.05, "structure_from_learned_potential": {"lattice_angstrom": [[11.122, 0.0, 0.0], [0.0, 11.122, 0.0], [0.0, 0.0, 11.122]], "sites_fractional": [["O", 0.9136, 0.1447, 0.8945], ["Hf", 0.65, 0.4996, 0.2068], ["Hf", 0.6188, 0.8742, 0.627], ["O", 0.328, 0.5254, 0.6368], ["Hf", 0.4807, 0.5997, 0.6067], ["O", 0.8731, 0.7869, 0.044], ["O", 0.2492, 0.2796, 0.569], ["Hf", 0.7378, 0.1226, 0.8299], ["O", 0.3425, 0.057, 0.2888], ["O", 0.0255, 0.8757, 0.2624], ["Hf", 0.2889, 0.8868, 0.6004], ["O", 0.1166, 0.8174, 0.6447], ["O", 0.9607, 0.7805, 0.8136], ["O", 0.0715, 0.9878, 0.9328], ["O", 0.818, 0.4695, 0.6217], ["Hf", 0.9944, 0.1458, 0.0647], ["O", 0.3036, 0.8067, 0.7798], ["O", 0.7393, 0.9513, 0.9164], ["Hf", 0.228, 0.3934, 0.6939], ["O", 0.0881, 0.1123, 0.2187], ["O", 0.964, 0.0227, 0.6881], ["Hf", 0.8651, 0.9472, 0.3115], ["O", 0.2168, 0.2982, 0.3237], ["O", 0.1748, 0.7398, 0.9725], ["O", 0.9199, 0.6605, 0.5217], ["O", 0.8301, 0.5607, 0.1575], ["O", 0.6922, 0.4234, 0.026], ["O", 0.1442, 0.2023, 0.9689], ["O", 0.4874, 0.8792, 0.0645], ["O", 0.9267, 0.4207, 0.843], ["Ta", 0.2033, 0.5854, 0.0296], ["Ta", 0.7565, 0.5761, 0.5087], ["Ta", 0.7953, 0.7727, 0.8871], ["O", 0.5629, 0.1754, 0.8646], ["O", 0.5469, 0.0876, 0.152], ["O", 0.6915, 0.9443, 0.2542], ["O", 0.2213, 0.4787, 0.8904], ["Ta", 0.9353, 0.3615, 0.6864], ["O", 0.6183, 0.9545, 0.4769], ["Hf", 0.1338, 0.8466, 0.839], ["O", 0.8954, 0.118, 0.3706], ["O", 0.4204, 0.3603, 0.4107], ["O", 0.3679, 0.013, 0.9148], ["O", 0.4608, 0.8313, 0.2981], ["O", 0.8132, 0.2396, 0.7081], ["Ta", 0.5641, 0.271, 0.0454], ["Hf", 0.2803, 0.3187, 0.9722], ["O", 0.5066, 0.1592, 0.4091], ["O", 0.0018, 0.4104, 0.3801], ["Hf", 0.8827, 0.4544, 0.0123], ["Hf", 0.579, 0.5688, 0.9323], ["O", 0.2018, 0.0186, 0.7404], ["Hf", 0.3173, 0.4567, 0.2926], ["Ta", 0.1771, 0.9621, 0.2964], ["O", 0.4128, 0.6624, 0.9765], ["Hf", 0.3219, 0.1885, 0.435], ["O", 0.9723, 0.244, 0.5456], ["O", 0.2778, 0.6372, 0.1805], ["Ta", 0.9257, 0.6982, 0.1876], ["O", 0.0358, 0.5653, 0.0581], ["O", 0.2434, 0.9155, 0.1466], ["O", 0.869, 0.9299, 0.4963], ["O", 0.596, 0.4746, 0.5293], ["O", 0.3235, 0.2683, 0.8018], ["Ta", 0.5671, 0.2981, 0.4986], ["Hf", 0.939, 0.8266, 0.6256], ["O", 0.7761, 0.6062, 0.9092], ["O", 0.5087, 0.242, 0.6398], ["Hf", 0.4193, 0.1181, 0.7527], ["O", 0.6492, 0.6991, 0.5436], ["O", 0.394, 0.2119, 0.0625], ["Hf", 0.8381, 0.1172, 0.553], ["Hf", 0.4459, 0.8371, 0.8882], ["O", 0.2219, 0.5421, 0.4181], ["Hf", 0.3758, 0.0273, 0.0941], ["Hf", 0.6993, 0.0075, 0.0853], ["Hf", 0.5307, 0.9912, 0.3308], ["O", 0.7213, 0.2399, 0.4829], ["O", 0.4772, 0.4047, 0.9713], ["O", 0.0672, 0.4715, 0.6168], ["O", 0.5815, 0.3308, 0.2024], ["Hf", 0.0488, 0.2258, 0.371], ["O", 0.8229, 0.76, 0.2965], ["O", 0.0379, 0.6391, 0.3029], ["Ta", 0.0656, 0.1063, 0.8003], ["O", 0.1561, 0.0911, 0.4315], ["O", 0.607, 0.6438, 0.1068], ["O", 0.2316, 0.8677, 0.4265], ["O", 0.715, 0.0356, 0.6735], ["Hf", 0.4455, 0.7132, 0.1687], ["O", 0.0818, 0.2717, 0.7495], ["O", 0.4806, 0.5525, 0.27], ["O", 0.5476, 0.5636, 0.7593], ["O", 0.442, 0.7813, 0.5904], ["O", 0.3662, 0.0497, 0.5794], ["O", 0.7741, 0.8033, 0.7075], ["O", 0.5088, 0.9477, 0.7518], ["Ta", 0.0582, 0.5472, 0.4454], ["O", 0.8689, 0.0295, 0.1383], ["O", 0.9376, 0.3101, 0.0992], ["O", 0.613, 0.7581, 0.8784], ["O", 0.7152, 0.1782, 0.022], ["O", 0.7477, 0.5114, 0.3586], ["O", 0.2562, 0.4268, 0.1178]]}, "structure_after_r2scan": {"lattice_angstrom": [[11.1, -0.19, 0.005], [-0.19, 10.894, 0.037], [0.005, 0.037, 11.283]], "sites_fractional": [["O", 0.9126, 0.1439, 0.8957], ["Hf", 0.6536, 0.4978, 0.2048], ["Hf", 0.6214, 0.8771, 0.6239], ["O", 0.3268, 0.5293, 0.634], ["Hf", 0.4833, 0.5997, 0.605], ["O", 0.8711, 0.785, 0.0443], ["O", 0.2479, 0.2775, 0.571], ["Hf", 0.7351, 0.1235, 0.8325], ["O", 0.3388, 0.0576, 0.2902], ["O", 0.0164, 0.8756, 0.2609], ["Hf", 0.29, 0.8756, 0.5928], ["O", 0.117, 0.8182, 0.6458], ["O", 0.963, 0.7802, 0.8143], ["O", 0.0679, 0.9842, 0.9321], ["O", 0.8203, 0.4752, 0.6181], ["Hf", 0.9929, 0.1434, 0.0652], ["O", 0.306, 0.8014, 0.7707], ["O", 0.7419, 0.9508, 0.9171], ["Hf", 0.2281, 0.3919, 0.6943], ["O", 0.083, 0.1142, 0.2206], ["O", 0.9673, 0.0215, 0.69], ["Hf", 0.8571, 0.9464, 0.3144], ["O", 0.2166, 0.3009, 0.3266], ["O", 0.1877, 0.7457, 0.9702], ["O", 0.9252, 0.6665, 0.517], ["O", 0.8338, 0.5562, 0.1575], ["O", 0.6925, 0.4179, 0.025], ["O", 0.1427, 0.2032, 0.9675], ["O", 0.4972, 0.8782, 0.061], ["O", 0.9278, 0.4292, 0.8404], ["Ta", 0.2117, 0.5876, 0.0289], ["Ta", 0.7605, 0.5811, 0.5027], ["Ta", 0.7973, 0.7742, 0.8867], ["O", 0.5585, 0.1694, 0.8666], ["O", 0.5478, 0.0874, 0.1563], ["O", 0.6858, 0.9394, 0.2556], ["O", 0.2246, 0.4796, 0.892], ["Ta", 0.9352, 0.3697, 0.6865], ["O", 0.6246, 0.9657, 0.4766], ["Hf", 0.1393, 0.8481, 0.8368], ["O", 0.8873, 0.1215, 0.3708], ["O", 0.4209, 0.3655, 0.4153], ["O", 0.3641, 0.9986, 0.9186], ["O", 0.4553, 0.836, 0.2927], ["O", 0.8132, 0.2415, 0.7099], ["Ta", 0.5657, 0.2655, 0.0463], ["Hf", 0.2863, 0.3196, 0.9715], ["O", 0.5028, 0.1629, 0.4101], ["O", 0.0037, 0.4137, 0.383], ["Hf", 0.8872, 0.4575, 0.01], ["Hf", 0.582, 0.5647, 0.9316], ["O", 0.2069, 0.0266, 0.7499], ["Hf", 0.3188, 0.46, 0.293], ["Ta", 0.1731, 0.9634, 0.2968], ["O", 0.4097, 0.6569, 0.9807], ["Hf", 0.3189, 0.1899, 0.4369], ["O", 0.9722, 0.2463, 0.5467], ["O", 0.2818, 0.6384, 0.1826], ["Ta", 0.9274, 0.7029, 0.1895], ["O", 0.0413, 0.568, 0.0554], ["O", 0.2357, 0.9148, 0.1481], ["O", 0.8674, 0.9296, 0.4977], ["O", 0.5998, 0.4764, 0.5366], ["O", 0.3229, 0.2679, 0.8016], ["Ta", 0.5665, 0.2995, 0.5037], ["Hf", 0.9394, 0.8317, 0.6296], ["O", 0.7743, 0.6028, 0.908], ["O", 0.5066, 0.2366, 0.6418], ["Hf", 0.4094, 0.1114, 0.7538], ["O", 0.6548, 0.7047, 0.5373], ["O", 0.3922, 0.2034, 0.0598], ["Hf", 0.8343, 0.1192, 0.5536], ["Hf", 0.4452, 0.8303, 0.8854], ["O", 0.2274, 0.5503, 0.4157], ["Hf", 0.3769, 0.0185, 0.0957], ["Hf", 0.693, 0.9977, 0.0855], ["Hf", 0.5307, 0.9962, 0.3329], ["O", 0.7197, 0.2433, 0.4881], ["O", 0.4778, 0.3991, 0.9679], ["O", 0.0711, 0.4773, 0.6148], ["O", 0.5758, 0.329, 0.2008], ["Hf", 0.0451, 0.2271, 0.3739], ["O", 0.8168, 0.7521, 0.2962], ["O", 0.0393, 0.6398, 0.2999], ["Ta", 0.065, 0.1089, 0.8053], ["O", 0.1502, 0.0896, 0.4312], ["O", 0.6098, 0.6408, 0.1019], ["O", 0.2233, 0.8616, 0.4231], ["O", 0.718, 0.0337, 0.6781], ["Hf", 0.4518, 0.7116, 0.1677], ["O", 0.0781, 0.2773, 0.7514], ["O", 0.4864, 0.5549, 0.2706], ["O", 0.5405, 0.5746, 0.7612], ["O", 0.4461, 0.7817, 0.5801], ["O", 0.3613, 0.0443, 0.5774], ["O", 0.7733, 0.8023, 0.7097], ["O", 0.5081, 0.944, 0.7491], ["Ta", 0.0638, 0.5545, 0.4451], ["O", 0.8629, 0.0257, 0.1399], ["O", 0.9373, 0.3094, 0.094], ["O", 0.6145, 0.7577, 0.8855], ["O", 0.713, 0.1727, 0.0215], ["O", 0.7445, 0.5066, 0.359], ["O", 0.2629, 0.4257, 0.117]]}, "run_times": ["r²SCAN and HSE06 on the channel's crystal in our DFT code (4 atoms): 11 s on 16 vCPUs (Intel Xeon).", "melt, quench and vibrations of the glass with PET-MAD, 6 runs (104 atoms): 1,465 to 3,469 s each on 4 vCPUs (AMD EPYC, Intel Xeon).", "r²SCAN relaxation of the glass in our DFT code, 6 runs (104 atoms): 164 to 480 s each on 16 vCPUs (AMD EPYC).", "levels of the glass in our DFT code, once with HSE06 and twice with dielectric-dependent PBE0, 6 runs (104 atoms): 425 to 805 s each on 16 vCPUs (AMD EPYC, Intel Xeon).", "melt and quench of the insulator on the channel with PET-MAD, 10 runs (281 atoms): 638 to 2,534 s each on 16 vCPUs (AMD EPYC, Intel Xeon).", "r²SCAN relaxation of the stack in our DFT code, 10 runs (371 atoms): 444 to 1,851 s each on 16 vCPUs (AMD EPYC, Intel Xeon)."]}